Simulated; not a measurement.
{"formula": "Rb2PbO3", "space_group": "Cmc2_1", "property": "Bader charges", "method": {"name": "r²SCAN, with Bader's analysis of the density", "program": "our DFT code", "known_error": "In our tests on over 100 crystals, our DFT code's and VASP's mean charges of an element differed by 0.01 e in the median, and by about 0.3 e at most, in perchlorates, where our DFT code's match a calculation with all the electrons."}, "notes": ["A Bader charge is not an oxidation state: in a salt it's usually smaller, and in an alloy it also counts how the atoms share the space.", "Our own script averages the atoms' charges, and gives any maximum of the density on a bond between two like atoms of a non-metal or metalloid to those atoms.", "The values leave out spin–orbit coupling.", "The remaining notes are on the crystal's structure and ground state.", "The gap in r²SCAN is typically 20 to 30% too narrow, by our tests."], "structure": {"cell": {"a": 10.932, "b": 7.411, "c": 6.048}, "sites": [["Rb", "8b", 0.1622, 0.143, 0], ["Pb", "4a", 0, 0.4069, 0.4741], ["O", "4a", 0, 0.1391, 0.4014], ["O", "8b", 0.1295, 0.5216, 0.2343]], "relaxed_in": "r²SCAN", "starting_structure": "a measured one from the Crystallography Open Database"}, "values": {"mean_charges_e": {"Rb": 0.85, "Pb": 1.92, "O": -1.2}, "mean_basin_volumes_Å3": {"Rb": 26.1, "Pb": 17.0, "O": 17.7}}, "ground_state": {"method": "r²SCAN", "program": "our DFT code", "energy_above_hull_meV_per_atom": 0, "magnetic_order": "none"}, "run_times": {"this_property": ["Our DFT code, r²SCAN single point with Bader charges (12 atoms, 150 k-points): 32 s on 4 vCPUs (AMD EPYC)."]}}